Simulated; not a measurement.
{"formula": "SrP5", "space_group": "Pnma", "property": "Bader charges", "method": {"name": "r²SCAN, with Bader's analysis of the density", "program": "our DFT code", "known_error": "In our tests on over 100 crystals, our DFT code's and VASP's mean charges of an element differed by 0.01 e in the median, and by about 0.3 e at most, in perchlorates, where our DFT code's match a calculation with all the electrons."}, "notes": ["Sites are numbered by element in the order of the structure's list, and are given only where an element's atoms differ by 0.05 e or more.", "A Bader charge is not an oxidation state: in a salt it's usually smaller, and in an alloy it also counts how the atoms share the space.", "Our own script averages the atoms' charges, and gives any maximum of the density on a bond between two like atoms of a non-metal or metalloid to those atoms.", "Electrons between the atoms, as in an electride, count as an atom's unless the density has a maximum there."], "caution": "The crystal's structure or ground state is in some doubt; see the notes after the results.", "values": {"mean_charges_e": {"Sr": 1.5, "P": -0.3}, "charges_of_unlike_sites_e": {"P1": -0.23, "P2": -0.19, "P3": -0.57, "P4": -0.25}, "mean_basin_volumes_Å3": {"Sr": 19.3, "P": 22.1}}, "structure": {"cell": {"a": 12.58, "b": 6.474, "c": 6.372}, "sites": [["Sr", "4c", 0.0916, 0.25, 0.0638], ["P", "4c", 0.1925, 0.25, 0.5153], ["P", "4c", 0.3361, 0.25, 0.9749], ["P", "4c", 0.3592, 0.25, 0.6343], ["P", "8d", 0.0718, 0.007, 0.6098]], "relaxed_in": "r²SCAN", "starting_structure": "a calculated one from the Open Quantum Materials Database"}, "ground_state": {"method": "r²SCAN", "program": "our DFT code", "energy_above_hull_meV_per_atom": 104, "magnetic_order": "none"}, "notes_on_the_results": {"notes": ["The remaining notes are on the crystal's structure and ground state.", "Another structure of this formula, one built by analogy with a form of YbP₅, in space group P2_1, lies 48 meV per atom below the crystal."]}, "run_times": {"this_property": ["Our DFT code, r²SCAN single point with Bader charges (24 atoms, 180 k-points): 19 s on 16 vCPUs (Intel Xeon)."]}}